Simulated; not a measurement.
{"formula": "ZnSnSb2", "space_group": "I-42d", "property": "vacancy", "of": {"defect": "Sn vacancy", "ends_as": "Sb on Sn's site beside a vacancy of Sb", "charge": 0}, "method": {"name": "r²SCAN+rVV10 supercell, relaxed in a fixed cell", "program": "dft", "known_error": "In 25 pure metals the vacancy's energy was 0.3 eV from the measured one on average and up to 1.1 eV off, and five vacancies other than O's in compounds with a gap were 0.2 to 1.1 eV too low; no alloy or metallic compound was checked, and of magnetic compounds only two oxides, whose O vacancies were 0.3 and 0.9 eV too high."}, "notes": ["It is in a supercell of 64 atoms that repeats every 12.6 Å.", "In the compound the chemical potential of Sn is at most its element's, and wherever it is lower, the vacancy costs less by as much.", "Only the neutral defect was calculated, though in a crystal with a gap a charged one may cost less.", "The values leave out spin–orbit coupling.", "The remaining notes are on the crystal's structure and ground state.", "With spin–orbit coupling a gap in r²SCAN+rVV10 is usually too narrow, so it needn't be nearer the real one than the gap without."], "caution": "Some of these results are doubtful; see the notes after them.", "structure": {"cell": {"a": 6.277, "c": 12.607}, "sites": [["Zn", "4a", 0, 0, 0], ["Sn", "4b", 0, 0, 0.5], ["Sb", "8d", 0.2234, 0.25, 0.125]], "relaxed_in": "r²SCAN+rVV10", "starting_structure": "a calculated one from the Materials Project"}, "values": {"formation_energy_with_its_atom_put_in_its_element_eV": 1.62, "element_as": "grey Sn (space group Fd-3m)", "change_of_net_moment_muB": 0.0}, "ground_state": {"method": "r²SCAN+rVV10", "program": "dft", "energy_above_hull_meV_per_atom": 0, "magnetic_order": "none"}, "notes_on_the_results": {"notes": ["With no atom moved, it would take 3.03 eV in a run without spin, and perhaps far less with spin.", "Relaxing moves the nearest atoms: 4 Sb by 0.05 to 2.47 Å inwards. One Sb atom moves into the empty site and leaves its own, so the defect is an antisite beside a vacancy of Sb. The distances that shorten by 0.4 Å or more, to under 3.6 Å, are 2 Sb–Sb from 4.57 to 2.87 Å and 1 Sb–Sb from 4.68 to 2.87 Å.", "The crystal's gap in r²SCAN+rVV10 is 0.25 eV, and the vacancy leaves no level deep in it, and no free electrons or holes.", "A learned potential (PET-OMat) gave DFT its first guess. It also pushed the atoms around this vacancy to look for other minima, and the lowest that it reached in that way led DFT to the form that counts. Such a search can miss a still lower one. Four further starting structures for DFT had a new bond or two between the vacancy's anions. Those gave no clearly lower form. Also relaxed: the same site from its first guess, 0.49 eV higher (its largest move is Sb's 0.48 Å).", "The remaining notes are on the crystal's structure and ground state.", "In r²SCAN+rVV10, a gap as narrow as this crystal's is often half the real one, or less."]}, "run_times": {"this_property": ["The learned potential PET-OMat, relaxations of a supercell with a vacancy (63 atoms, 1 defect position): 48 s on 16 vCPUs (Intel Xeon).", "r²SCAN+rVV10 relaxation in a fixed cell, 8 runs (9 k-points): from 45 s (63 atoms, 4 steps) to 2.4 min (63 atoms, 9 steps) on 16 vCPUs (AMD EPYC), summing to 13 min.", "r²SCAN+rVV10 single point, 16 runs (63 atoms): from 31 s (9 k-points) to 2.3 min (9 k-points, spin-polarised) on 16 vCPUs (AMD EPYC), summing to 24 min.", "r²SCAN+rVV10 single point (8 atoms, 72 k-points): 11 s on 4 vCPUs (AMD EPYC).", "Together these used 10 vCPU-hours.", "Its runs, timed or not, include those on the perfect crystal, but not any shared ones behind its element's energy."]}}